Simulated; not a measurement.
{"formula": "C14H12N2O4S", "space_group": "P2_1", "property": "spin–orbit splittings at the band edges", "method": {"name": "r²SCAN with spin–orbit coupling", "program": "dft", "known_error": "In our tests on 11 semiconductors with no atom heavier than tellurium, r²SCAN's split-off energies were typically 5% under the measured ones (in Carrier and Wei, arXiv:cond-mat/0403409), while its gaps are usually too narrow, and its spin splittings have had only one test against measurement (Sakano et al., arXiv:1205.3005)."}, "notes": ["The bands, and so the gap, were made self-consistent with spin–orbit coupling, with no atom moved.", "Coordinates of k are in the reciprocal axes of the conventional cell.", "The remaining notes are on the crystal's structure and ground state.", "In a crystal of molecules, the gap in r²SCAN+rVV10 was typically 35 to 45% narrower than by G₀W₀ in our tests."], "values": {"r²SCAN_gap_without_the_coupling_eV": 2.38, "r²SCAN_gap_with_the_coupling_eV": 2.38, "valence_top_at": "Γ", "conduction_bottom_at": "zone-boundary point k = (0, 0, 0.5)", "valence_spin_splitting_meV": 0, "valence_spin_splitting_coefficient_α_eV_Å": "under 0.05", "conduction_spin_splitting_meV": 0, "conduction_spin_splitting_coefficient_α_eV_Å": "under 0.05"}, "structure": {"cell": {"a": 6.658, "b": 7.257, "c": 13.542, "beta": 96.06}, "sites": [["C", "2a", 0.0291, 0, 0.0175], ["C", "2a", 0.1718, 0.1995, 0.6422], ["C", "2a", 0.1979, 0.3865, 0.661], ["C", "2a", 0.203, 0.9227, 0.082], ["C", "2a", 0.2041, 0.0778, 0.7212], ["C", "2a", 0.2486, 0.9713, 0.1881], ["C", "2a", 0.2479, 0.4577, 0.7551], ["C", "2a", 0.2646, 0.1478, 0.8156], ["C", "2a", 0.2667, 0.829, 0.2576], ["C", "2a", 0.2724, 0.1537, 0.2199], ["C", "2a", 0.2849, 0.336, 0.8338], ["C", "2a", 0.3069, 0.868, 0.3583], ["C", "2a", 0.3144, 0.1925, 0.3204], ["C", "2a", 0.3314, 0.0499, 0.3897], ["H", "2a", 0.0433, 0.4132, 0.0409], ["H", "2a", 0.0655, 0.6015, 0.9513], ["H", "2a", 0.124, 0.1514, 0.568], ["H", "2a", 0.1846, 0.9311, 0.7093], ["H", "2a", 0.2486, 0.7848, 0.0625], ["H", "2a", 0.2499, 0.6871, 0.2325], ["H", "2a", 0.2645, 0.2636, 0.1655], ["H", "2a", 0.2648, 0.6042, 0.7665], ["H", "2a", 0.3176, 0.7568, 0.4121], ["H", "2a", 0.3341, 0.3339, 0.3452], ["H", "2a", 0.3327, 0.3871, 0.9078], ["H", "2a", 0.3656, 0.081, 0.468], ["O", "2a", 0.1692, 0.4484, 0.4932], ["O", "2a", 0.1718, 0.68, 0.594], ["O", "2a", 0.2703, 0.8094, 0.8801], ["O", "2a", 0.4415, 0.5126, 0.0635], ["N", "2a", 0.1769, 0.5145, 0.5769], ["N", "2a", 0.2341, 0.0683, 0.007], ["S", "2a", 0.3442, 0.9897, 0.9108]], "relaxed_in": "r²SCAN+rVV10", "starting_structure": "a measured one from the Crystallography Open Database"}, "ground_state": {"method": "r²SCAN+rVV10", "program": "dft", "energy_above_hull_meV_per_atom": 372, "magnetic_order": "none"}, "notes_on_the_results": {"notes": ["Without the coupling, neither edge is a threefold level that lies clear of the other bands, so no split-off energy is given.", "Spins at the valence edge: the band's two branches lie within 1 meV of each other. Near Γ they have no splitting that is linear in k, or one with a coefficient under 0.05 eV Å.", "Spins at the conduction edge: the band's two branches lie within 1 meV of each other. Near the zone-boundary point k = (0, 0, 0.5) they have no splitting that is linear in k, or one with a coefficient under 0.05 eV Å."]}, "run_times": {"this_property": ["r²SCAN single point, 2 runs (66 atoms): 10 s (18 k-points) and 30 s (75 k-points) on 16 vCPUs.", "r²SCAN single point with band energies, 2 runs (66 atoms, 18 k-points): 19 s (bands at 23 k-points) and 89 s (bands at 69 k-points) on 16 vCPUs.", "r²SCAN+SOC single point with band energies (66 atoms, 18 k-points, with a search for the band edges over many further k-points): 2.3 min on 16 vCPUs (AMD EPYC).", "Together these used 76 vCPU-minutes."]}}